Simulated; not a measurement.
{"formula": "FeCo14Ga", "space_group": "Cmmm", "property": "electric field gradients and quadrupole couplings", "method": {"name": "r²SCAN", "program": "dft", "known_error": "In our tests on 74 crystals, none a known magnet or with a U, 83 quadrupole couplings lay typically 10% from the measured ones, but small ones can be far off, and in four salts with nearly degenerate d orbitals Fe's Mössbauer splittings were mostly 1.6 to 3 times too large."}, "notes": ["The gradients are for atoms at rest. Vzz is the tensor's principal value of largest size. A coupling is the size of eQVzz/h, for the isotope's tabulated quadrupole moment Q (Stone, IAEA, INDC(NDS)-0833, 2021). A site's number counts its element's sites in the structure's order.", "The gradients are those of the magnetic state, whose order, uneven filling of the orbitals or slight distortion can give a site a gradient or an asymmetry that the structure's symmetry forbids. Where it makes a site's atoms differ, the largest is given. An NQR line leaves out the hyperfine field of that order, which would split it.", "The remaining notes are on the crystal's structure and ground state.", "r²SCAN puts the magnetic metals Cr, Fe and Co too low in energy beside many of their compounds, so one that has been made can seem unstable, most of all where that element is among its competing phases.", "r²SCAN can give a metal moments that are too large, or that the real one lacks, and can choose the wrong order."], "caution": "Some of these results are doubtful; see the notes after them.", "values": {"sites": {"Fe": {"Vzz_1e21_V_per_m2": 1.31, "asymmetry": 0.31}, "Co1": {"Vzz_1e21_V_per_m2": -0.52, "asymmetry": 0.19, "isotope": "59Co", "quadrupole_coupling_size_MHz": 5.29, "highest_NQR_line_MHz": 1.13}, "Co2": {"Vzz_1e21_V_per_m2": 0.58, "asymmetry": 0.85, "isotope": "59Co", "quadrupole_coupling_size_MHz": 5.88, "highest_NQR_line_MHz": 1.16}, "Co3": {"Vzz_1e21_V_per_m2": 1.75, "asymmetry": 0.73, "isotope": "59Co", "quadrupole_coupling_size_MHz": 17.8, "highest_NQR_line_MHz": 3.6}, "Co4": {"Vzz_1e21_V_per_m2": -0.37, "asymmetry": 0.37, "isotope": "59Co", "quadrupole_coupling_size_MHz": 3.79, "highest_NQR_line_MHz": 0.801}, "Co5": {"Vzz_1e21_V_per_m2": 1.44, "asymmetry": 0.07, "isotope": "59Co", "quadrupole_coupling_size_MHz": 14.6, "highest_NQR_line_MHz": 3.12}, "Co6": {"Vzz_1e21_V_per_m2": -0.93, "asymmetry": 0.61, "isotope": "59Co", "quadrupole_coupling_size_MHz": 9.46, "highest_NQR_line_MHz": 1.95}, "Ga": {"Vzz_1e21_V_per_m2": 1.14, "asymmetry": 0.12, "Vzz_axis": "along c", "isotope": "69Ga", "quadrupole_coupling_size_MHz": 4.71, "highest_NQR_line_MHz": 2.36}}}, "structure": {"cell": {"a": 5.627, "b": 7.964, "c": 7.972}, "sites": [["Fe", "2a", 0, 0, 0], ["Co", "2c", 0.5, 0, 0.5], ["Co", "2d", 0, 0, 0.5], ["Co", "4e", 0.25, 0.25, 0], ["Co", "4f", 0.25, 0.25, 0.5], ["Co", "8n", 0, 0.2515, 0.2518], ["Co", "8o", 0.2451, 0, 0.2533], ["Ga", "2b", 0.5, 0, 0]], "relaxed_in": "r²SCAN", "starting_structure": "a calculated one from the Alexandria database"}, "ground_state": {"method": "r²SCAN", "program": "dft", "energy_above_hull_meV_per_atom": 14, "magnetic_order": "ferromagnetic"}, "notes_on_the_results": {"notes": ["By Löwdin's projections, Ga's p orbital along the axis of Vzz holds 1.02 electrons, and the two across it 1.01 each on average. These counts move charge from anions to cations, so they compare only between sites with like neighbours, and to about 0.03 electron. In our tests an imbalance of under 0.2 electron followed the gradient poorly.", "At Fe, Co1, Co2, Co3, Co4, Co5 and Co6, a coarser mesh of k-points may change the gradient by up to a quarter, or by 0.04 × 10²¹ V/m² where it is small.", "Where the asymmetry is near 1, Vzz's sign and axis say little.", "The remaining notes are on the crystal's structure and ground state.", "The crystal's relaxation began in space group Amm2 with 16 atoms in the primitive cell, and ended within 0.03 Å of the higher symmetry of space group Cmmm."]}, "run_times": {"this_property": ["r²SCAN single point with electric field gradients, 2 runs (16 atoms, spin-polarised): 64 s (500 k-points) and 2.4 min (1,080 k-points) on 16 vCPUs (AMD EPYC).", "r²SCAN single point (16 atoms, 1,152 k-points, spin-polarised): 3.0 min on 16 vCPUs (AMD EPYC).", "Together these used 1.7 vCPU-hours."]}}